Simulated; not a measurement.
{"formula": "AgIn5S8", "space_group": "P-42m", "property": "refractive index and optical absorption", "method": {"name": "r²SCAN+rVV10 by independent particles, moved to HSE06's gap, without excitons, local fields, phonons or spin–orbit coupling", "program": "dft", "known_error": "In our tests on 54 crystals with direct gaps over 1.2 eV, it missed the refractive index measured below the gap by 3% on average, while Abbe numbers were about a quarter too high, and absorption near the edge was often only half the measured."}, "notes": ["The onsets share the error of HSE06's gap. In our tests on 80 compounds of Cu or Ag, HSE06 missed the measured gap by 0.35 eV on average, and was usually too narrow.", "The remaining notes are on the crystal's structure and ground state.", "r²SCAN+rVV10 puts Cu's and Ag's filled d levels too high, so such a compound's gap is typically 0.6 to 1.1 eV too narrow, and can close."], "caution": "Some of these results are doubtful; see the notes after them.", "structure": {"cell": {"a": 5.57, "c": 11.335}, "sites": [["Ag", "1a", 0, 0, 0], ["In", "1b", 0.5, 0.5, 0.5], ["In", "4m", 0, 0.5, 0.2463], ["S", "4n", 0.2307, 0.2307, 0.3866], ["S", "4n", 0.271, 0.271, 0.8784]], "relaxed_in": "r²SCAN+rVV10", "starting_structure": "a calculated one from the Open Quantum Materials Database"}, "values": {"refractive_index_at_long_wavelengths": 2.41, "electronic_permittivity": 5.8, "refractive_index_at_589_nm": 2.64, "refractive_index_at_589_nm_by_polarisation": {"across c": 2.58, "along c": 2.75}, "birefringence_at_long_wavelengths": 0.038, "birefringence_at_589_nm": 0.171, "abbe_number": null, "onset_of_direct_absorption_at_1_per_μm_eV": 1.89, "onset_above_band_gap_eV": 0.19, "onset_of_direct_absorption_at_10_per_μm_eV": 3.37, "direct_absorption_at_589_nm_per_μm": 2.2, "efficiency_of_an_ideal_solar_cell_0.5_μm_thick_by_direct_absorption_percent": 21.3}, "ground_state": {"method": "r²SCAN+rVV10", "program": "dft", "energy_above_hull_meV_per_atom": 64, "magnetic_order": "none"}, "notes_on_the_results": {"notes": ["Every transition is moved up by 0.65 eV, which makes the least direct gap 1.83 eV, as in HSE06. The band gap in HSE06 is 1.70 eV, and without phonons nothing is absorbed between the two.", "The transition across r²SCAN+rVV10's least direct gap, at Γ, is allowed: its Kane energy 2|p|²/m is 1.86 eV, as a mean over polarisations (2.8 across c and 0.00 along c). That is summed over the 2 transitions within about 0.03 eV of the lowest.", "Some polarisation reaches 1 per μm at 1.86 eV, and at 2.10 eV all of them do, a spread of 0.24 eV. By axis, it is first reached at 1.86 eV across c and 2.10 eV along c.", "Up to 9 eV, the mean ε₂, smoothed by 0.1 eV, has peaks of 8.4 at 6.0 eV and 8.7 at 7.0 eV.", "Light of 589 nm lies above the direct gap, so the index there is the real part of a complex one, which we haven't tested and which can change fast with the wavelength. The mean index rises by 0.0089 from 656 to 486 nm, for an Abbe number of 183.0, which doesn't count, since the crystal absorbs at or near those wavelengths.", "Sunlight (AM1.5G) offers 22.4 mA/cm² above the band gap of 1.70 eV, of which a film 500 nm thick on a mirror, with no reflection at its front, absorbs 16.6 by direct transitions. With only the radiative loss of a perfect absorber with that gap, a film's efficiency would be 21.3%.", "The remaining notes are on the crystal's structure and ground state.", "The crystal lies 64 meV per atom above another structure of this formula, one from the Materials Project in space group F-43m."]}, "run_times": {"this_property": ["HSE06 single point with band energies (14 atoms, 75 k-points, bands at 3 k-points): 38 s on 16 vCPUs (AMD EPYC).", "r²SCAN+rVV10 single point with independent-particle optics (14 atoms, 75 k-points, 131 bands, k·p interpolation between the k-points): 68 s on 4 vCPUs (AMD EPYC).", "r²SCAN+rVV10 single point with independent-particle optics (14 atoms, 75 k-points, 1 k-point for the optics, 22 empty bands): 32 s on 4 vCPUs (AMD EPYC).", "Together these used 17 vCPU-minutes."]}}